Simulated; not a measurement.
{"formula": "KLi2NpBr6", "space_group": "R3", "property": "Mössbauer parameters", "of": {"nucleus": "237Np"}, "method": {"name": "r²SCAN", "program": "dft", "known_error": "In our tests its isomer shifts missed 6 measured ones by 6 mm/s on average, of a range of 92."}, "notes": ["The parameters are for atoms at rest. They are calculated with harder PAW data than usual. Velocities are for the γ ray of 59.54 keV. They are calculated without the U, on the structure and in the magnetic order that r²SCAN+U gave. The coupling is eQVzz, for the ground level's tabulated quadrupole moment Q of +3886 mb (Stone, IAEA, INDC(NDS)-0833, 2021).", "The isomer shift is against NpAl₂, from the density at the nucleus by a straight line that is fitted to the measured shifts of 6 sites. So few sites, of which only one is in a metal, make the known error itself unsure. The one of Np(VI) was missed by 16 mm/s when it was left out of the fit. We haven't compared this nucleus's calculated couplings with measured ones.", "Spin–orbit coupling is left out, which can move the gradients at and beside Np. In our tests it moved some heavy elements' by next to nothing, and Bi's in Bi₂Se₃ by over half.", "The gradients are those of the magnetic state, whose order, uneven filling of the orbitals or slight distortion can give a site a gradient or an asymmetry that the structure's symmetry forbids.", "The remaining notes are on the crystal's structure and ground state.", "The ground state's moments on neptunium are the spins alone, without the orbital moments that spin–orbit coupling brings. The real moments on neptunium, and their order, may be quite different, or they may vanish.", "r²SCAN+U can choose the wrong magnetic order, or give one to a crystal that really has none."], "caution": "The crystal's structure or ground state is in some doubt; see the notes after the results.", "structure": {"cell": {"a": 7.309, "c": 19.788}, "sites": [["K", "3a", 0, 0, 0], ["Li", "3a", 0, 0, 0.2108], ["Li", "3a", 0, 0, 0.7147], ["Np", "3a", 0, 0, 0.5179], ["Br", "9b", 0.0006, 0.3596, 0.4534], ["Br", "9b", 0.084, 0.7437, 0.284]], "relaxed_in": "r²SCAN+U (U = 1 eV on Np)", "starting_structure": "a calculated one from the Alexandria database"}, "values": {"sites": {"Np": {"isomer_shift_mm_per_s": 29, "quadrupole_coupling_mm_per_s": null}}}, "ground_state": {"method": "r²SCAN+U", "program": "dft", "energy_above_hull_meV_per_atom": 49, "magnetic_order": "ferromagnetic", "kind_of_order_is_decided_in_this_method": false}, "notes_on_the_results": {"notes": ["At Np the calculation gives a quadrupole coupling eQVzz of +4.44 mm/s, from Vzz = +2.27 along c and η = 0, with Vzz in 10²¹ V/m².", "No quadrupole coupling is given as a value, since the f shell may be partly filled, and this calculation can't be relied on for which of its orbitals are filled.", "No hyperfine field is given, since at Np it usually comes mostly from the 5f electrons' orbital moment, which needs spin–orbit coupling.", "The remaining notes are on the crystal's structure and ground state.", "The magnetic order is undecided, since the lowest states are too close to rank with confidence. The spins lie 7.3 Å or more apart and hardly couple, so they would be paramagnetic at all but the lowest temperatures.", "The electrons with a U may settle in several states, and this is the lowest that a search found in this cell."]}, "run_times": {"this_property": ["r²SCAN single point, 2 runs (10 atoms, spin-polarised): 67 s (50 k-points) and 96 s (5×5×5 k-mesh) on 4 vCPUs (Intel Xeon).", "r²SCAN single point with electric field gradients (10 atoms, 5×5×5 k-mesh, spin-polarised, 800 eV cutoff): 8.4 min on 4 vCPUs (Intel Xeon).", "Together these used 44 vCPU-minutes."]}}